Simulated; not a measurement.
{"formula": "CdAlBO4", "space_group": "I-4", "property": "effective masses", "method": {"name": "r²SCAN without spin–orbit coupling or phonons, as the bare bands' conductivity masses, averaged over each edge's carriers at 300 K", "program": "The DFT code and BoltzTraP2 26.3.1", "known_error": "We have no test on bands as narrow as its holes', whose masses depend strongly on the functional, and whose real carriers often hop as small polarons, while in our tests the electrons' masses of 12 semiconductors were 8% off HSE06's."}, "notes": ["A carrier's mass is the harmonic mean over directions.", "The distance to the next band is the least at one k-point, among the states within 0.1 eV of the edge.", "Coordinates of k are in the reciprocal axes of the conventional cell.", "The remaining notes are on the crystal's structure and ground state.", "The gap in r²SCAN is typically 20 to 30% too narrow, by our tests."], "structure": {"cell": {"a": 4.751, "c": 7.016}, "sites": [["Cd", "2a", 0, 0, 0], ["Al", "2b", 0, 0, 0.5], ["B", "2c", 0, 0.5, 0.25], ["O", "8g", 0.1382, 0.2812, 0.3664]], "relaxed_in": "r²SCAN", "starting_structure": "a calculated one, made by putting other elements into a structure from the Materials Project or the Crystallography Open Database and relaxing it with the learned potential PET-OMat"}, "values": {"electron_mass_mₑ": 0.46, "electron_masses_by_direction_mₑ": {"in the ab plane": 0.45, "along c": 0.46}, "electron_density_of_states_mass_mₑ": 0.45, "effective_density_of_conduction_states_at_300_K_per_cm3": 7.5e+18, "conduction_bottom_at": "Γ", "distance_to_the_next_conduction_band_eV": 4.87, "hole_mass_mₑ": 3.9, "hole_masses_by_direction_mₑ": {"in the ab plane": 4.3, "along c": 3.3}, "hole_density_of_states_mass_mₑ": 11, "effective_density_of_valence_states_at_300_K_per_cm3": 9.7e+20, "valence_top_at": "zone-boundary point k = (0.5, 0, 0.5)", "distance_to_the_next_valence_band_eV": 0.09}, "ground_state": {"method": "r²SCAN", "program": "dft", "energy_above_hull_meV_per_atom": 15, "magnetic_order": "none"}, "run_times": {"this_property": ["r²SCAN single point with band energies, 5 runs (7 atoms, 5×5×5 k-mesh): from 4 s (bands at 87 k-points) to 17 s (bands at 320 k-points) on 4 vCPUs, summing to 58 s.", "BoltzTraP2, band interpolation and Boltzmann transport (7 atoms, 4 bands, 570 irreducible k-points): 11 s on 4 vCPUs (Intel Xeon).", "Together these used 4.6 vCPU-minutes."]}}